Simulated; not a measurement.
{"formula": "Zr4Ti3Co2", "space_group": "C2/m", "property": "plasma frequency and Fermi velocity", "method": {"name": "r²SCAN", "program": "The DFT code and BoltzTraP2 26.3.1", "known_error": "In our tests on 28 metals, its plasma frequencies missed the measured ones by 13% in the median and were mostly too high, most of all in the magnets Fe and FeSn, at 1.7 and 2.6 times the measured."}, "notes": ["BoltzTraP2 interpolated the bands from 2570 irreducible k-points. The sums over the Fermi surface are at 300 K, without spin–orbit coupling. The plasma frequency is Drude's, unscreened. All electrons are taken to have one mean free path λ, which isn't calculated. Correlations that make electrons heavier are left out.", "The remaining notes are on the crystal's structure and ground state.", "r²SCAN puts the magnetic metals Cr, Fe and Co too low in energy beside many of their compounds, so one that has been made can seem unstable, most of all where that element is among its competing phases."], "values": {"plasma_frequency_eV": 2.55, "rms_fermi_velocity_1e5_m_per_s": 2.26, "resistivity_times_mean_free_path_1e-16_ohm_m2": 18.4, "lowest_plasma_frequency_eV": 1.98, "highest_plasma_frequency_eV": 3.3, "resistivity_times_mean_free_path_along_best_axis_1e-16_ohm_m2": 11.5, "resistivity_times_mean_free_path_along_worst_axis_1e-16_ohm_m2": 29.6}, "structure": {"cell": {"a": 15.821, "b": 3.093, "c": 7.658, "beta": 116.64}, "sites": [["Zr", "4i", 0.2379, 0, 0.1792], ["Zr", "4i", 0.3912, 0, 0.6242], ["Ti", "2a", 0, 0, 0], ["Ti", "4i", 0.074, 0, 0.695], ["Co", "4i", 0.3932, 0, 0.0472]], "relaxed_in": "r²SCAN", "starting_structure": "a calculated one from the Alexandria database"}, "ground_state": {"method": "r²SCAN", "program": "dft", "energy_above_hull_meV_per_atom": 101, "magnetic_order": "none"}, "notes_on_the_results": {"notes": ["The plasma frequency is 3.30 eV along b, 2.16 at 8° from a and 1.98 at 8° from the normal to the ab plane, with a root mean square of 2.55. On their own k-mesh, these sums have 0.90 states per eV and atom at the Fermi level.", "The resistivity times λ is 11.5 × 10⁻¹⁶ Ω m² along b, 24.0 at 7° from a and 29.6 at 7° from the normal to the ab plane, with a harmonic mean of 18.4."]}, "run_times": {"this_property": ["r²SCAN single point with band energies, 8 runs (9 atoms, 320 k-points): from 14 s (bands at 128 k-points) to 29 s (bands at 1,285 k-points) on 16 vCPUs (AMD EPYC), summing to 2.8 min.", "BoltzTraP2, band interpolation and Boltzmann transport, 4 runs (9 atoms, 8 bands): from 3 s (128 irreducible k-points) to 29 s (2,570 irreducible k-points) on 4 vCPUs (Intel Xeon), summing to 40 s.", "Together these used 48 vCPU-minutes."]}}